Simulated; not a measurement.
{"formula": "C17H14AgClN2O5", "space_group": "P2_1/m", "property": "effective masses", "method": {"name": "r²SCAN+rVV10 without spin–orbit coupling or phonons, as the bare bands' conductivity masses, averaged over each edge's carriers at 300 K", "program": "The DFT code and BoltzTraP2 26.3.1", "known_error": "In our tests against HSE06 with spin–orbit coupling, r²SCAN's mean masses were 8% off for the electrons of 12 semiconductors and 13% off for the holes of nine, which were mostly too light."}, "notes": ["A carrier's mass is the harmonic mean over directions.", "The distance to the next band is the least at one k-point, among the states within 0.1 eV of the edge.", "Values are capped at 50 mₑ. A heavier mass is only rough, and the interpolation's noise can make it far too light.", "Coordinates of k are in the reciprocal axes of the conventional cell.", "The remaining notes are on the crystal's structure and ground state.", "r²SCAN+rVV10 puts Cu's and Ag's filled d levels too high, so such a compound's gap is typically 0.6 to 1.1 eV too narrow, and can close."], "values": {"electron_mass_mₑ": 1.0, "electron_masses_by_direction_mₑ": {"at 27° from a": 0.39, "at 11° from [101]": 3.4, "along b": "over 50"}, "electron_density_of_states_mass_mₑ": 3.2, "effective_density_of_conduction_states_at_300_K_per_cm3": 1.4e+20, "conduction_bottom_at": "zone-boundary point k = (0.5, 0, 0)", "distance_to_the_next_conduction_band_eV": 0.0, "hole_mass_mₑ": 2.7, "hole_masses_by_direction_mₑ": {"along b": 0.93, "along c": 29, "normal to the bc plane": "over 50"}, "hole_density_of_states_mass_mₑ": 6.7, "effective_density_of_valence_states_at_300_K_per_cm3": 4.4e+20, "valence_top_at": "zone-boundary point k = (0.5, 0, 0)", "distance_to_the_next_valence_band_eV": 0.09}, "structure": {"cell": {"a": 5.227, "b": 15.278, "c": 10.776, "beta": 101.7}, "sites": [["Ag", "2a", 0, 0, 0], ["C", "2e", 0.0096, 0.25, 0.6566], ["C", "2e", 0.8206, 0.25, 0.5313], ["C", "2e", 0.926, 0.25, 0.4117], ["C", "4f", 0.0788, 0.0014, 0.458], ["C", "4f", 0.2224, 0.0043, 0.382], ["C", "4f", 0.3465, 0.0709, 0.8282], ["C", "4f", 0.3801, 0.5795, 0.8455], ["C", "4f", 0.3874, 0.0048, 0.2939], ["C", "4f", 0.4513, 0.0828, 0.2382], ["C", "4f", 0.4917, 0.5736, 0.2583], ["O", "2e", 0.0155, 0.25, 0.1428], ["O", "2e", 0.309, 0.25, 0.0014], ["O", "2e", 0.5854, 0.25, 0.528], ["O", "4f", 0.0917, 0.6726, 0.0516], ["N", "4f", 0.2783, 0.5041, 0.8779], ["H", "2e", 0.1383, 0.25, 0.4287], ["H", "2e", 0.2129, 0.25, 0.6471], ["H", "4f", 0.0301, 0.6931, 0.289], ["H", "4f", 0.1497, 0.6928, 0.6448], ["H", "4f", 0.2691, 0.1304, 0.8603], ["H", "4f", 0.3251, 0.6385, 0.8889], ["H", "4f", 0.371, 0.1449, 0.2602], ["H", "4f", 0.4473, 0.6356, 0.2979], ["Cl", "2e", 0.0364, 0.25, 0.0109]], "relaxed_in": "r²SCAN+rVV10", "starting_structure": "a measured one from the Crystallography Open Database"}, "ground_state": {"method": "r²SCAN+rVV10", "program": "dft", "energy_above_hull_meV_per_atom": 538, "magnetic_order": "none"}, "notes_on_the_results": {"notes": ["Electrons, whose edge lies at the zone-boundary point k = (0.5, 0, 0): 0.39 mₑ at 27° from a, 3.41 at 11° from [101] and 780 along b, with a harmonic mean of 1.04. Their density-of-states mass, with all bands and valleys, is 3.15 mₑ. Two bands meet at the edge, to within 5 meV.", "Holes, whose edge lies at the zone-boundary point k = (0.5, 0, 0): 0.93 mₑ along b, 28.6 along c and 90 normal to the bc plane, with a harmonic mean of 2.67. Their density-of-states mass, with all bands and valleys, is 6.71 mₑ. At the edge's own wavevector, the next band lies 0.29 eV lower. Among the states within 0.1 eV of the edge, that vertical distance falls to about 0.09 eV.", "The remaining notes are on the crystal's structure and ground state.", "Its volume ends 6% smaller than in the measured structure from which it began. The calculation leaves out thermal and zero-point expansion."]}, "run_times": {"this_property": ["r²SCAN+rVV10 single point with band energies, 7 runs (80 atoms, 20 k-points): from 14 s (bands at 2 k-points) to 3.4 min (bands at 320 k-points) on 16 vCPUs (AMD EPYC), summing to 9.8 min.", "BoltzTraP2, band interpolation and Boltzmann transport (80 atoms, 6 bands, 672 irreducible k-points): 15 s on 4 vCPUs (AMD EPYC).", "Together these used 2.6 vCPU-hours."]}}